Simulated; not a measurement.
{"material": "amorphous MgO on SiGe", "family": "amorphous insulators on silicon, germanium and other cubic channels", "design": {"channel": "SiGe", "host": "Mg", "guest": null, "share": 0.3, "nitrogen": 0}, "what": "one periodic stack of amorphous MgO and SiGe(001), with two interfaces", "formula": "Mg76Ge44O92Si44", "method": "A stack is periodic, with two abrupt interfaces on SiGe(001), and has no native oxide, interlayer, hydrogen or fixed charge. The insulator has just enough extra anions to take the electrons of the faces' cut bonds. The channel is an unstrained, ordered cell of eight atoms, and not a random alloy. The insulator was melted and quenched between the faces by the learned potential PET-MAD, with every mass set to 25 u, under restraints that keep the channel whole, its back bonds free of anions, the anions apart and the film unpolarised. Then r²SCAN relaxed it for up to about eight steps at one k-point, with the channel's inner planes held, and lined up the two sides by the potentials at their atoms. The insulator's edges are medians over 6 cells of the glass alone, which PET-MAD quenched and r²SCAN relaxed. They are from PBE0 with 1/ε∞ of exact exchange, in one snapshot of PET-MAD's zero-point and 300 K vibrations. The channel's edges are HSE06's at r²SCAN's lattice, with the valence edge raised as spin–orbit coupling raises r²SCAN's. The code is our DFT code, but for the channel's lattice and spin–orbit shift and the glass's ε∞, which are VASP's.", "check_against_measurements": {"summary": "This method failed its check, against internal photoemission from one group on 12 channels and photoemission from seven groups on silicon. Between channels, a change in the insulator's conduction edge over the channel's valence edge was 0.68 eV off (root mean square), where 0.5 was allowed and predicting no change gives 0.70. A change of insulator was 0.69 eV off for electrons, against 0.64, and 0.87 for holes, against 0.92. Without silica, both were about twice as far off as predicting no change. Against internal photoemission, the conduction edges of insulators other than silica lay 0.5 eV too low on silicon, on average, and 0.5 eV too high on germanium. Barriers for holes were 0.7 eV too high on average, and Al₂O₃'s and HfO₂'s on silicon 0.9 to 2.3 eV too high. Nine of the alloy channels weren't compared, SiGe among them. The channel's gap, which the barrier for electrons subtracts, is unchecked, as are the density, the permittivity and the bonds.", "properties": {}}, "caveats": ["The potential feels no long-range field, and it sets where the ions near the interface end up, and so the interface's dipole. Melting eight pairs again in r²SCAN moved their mean barriers by up to 0.7 eV, and the standard errors leave that out.", "A stack has a gap if r²SCAN gives it over 0.3 eV at its one k-point. The others are averaged in, and the mean is unsound if they are the majority.", "By our own rule, a cell is partly crystallised if its cations' strongest Bragg peak is over half a perfect crystal's. Glassy ones have 0.15 to 0.4 of it, and some lie between.", "The hybrid's gaps of these glasses can miss those of real films by about 2 eV either way. Silica's is 9.9 eV against a measured 8.9 (Afanas'ev and Stesmans, 2000)."], "this_stack": {"electron_barrier_ev": 1.455, "hole_barrier_ev": 3.325, "r2scan_gap_at_one_k_point_ev": 1.106}, "mean_of_all_stacks": {"electron_barrier_ev": 1.804, "hole_barrier_ev": 2.976, "percent_with_a_gap": 90.0}, "partly_crystallised": false, "strongest_bragg_peak_of_the_cations": 0.164, "mean_atom_of_the_channel_faces": {"bonds_to_insulator_anions": 2.125, "bonds_to_insulator_cations": 0.312, "bonds_along_the_face": 0.0, "share_with_under_four_bonds": 0.0}, "largest_force_left_ev_angstrom": 0.899, "quench_ps": 13.8, "structure_from_learned_potential": {"lattice_angstrom": [[11.106, 0.0, 0.0], [0.0, 11.106, 0.0], [0.0, 0.0, 31.991]], "sites_fractional": [["Si", 0.9941, 0.9829, 0.4347], ["Ge", 0.2768, 0.284, 0.4354], ["Si", 0.991, 0.4824, 0.4342], ["Ge", 0.2833, 0.7823, 0.4329], ["Si", 0.4928, 0.0045, 0.4329], ["Ge", 0.7664, 0.2765, 0.4354], ["Si", 0.4902, 0.5015, 0.4271], ["Ge", 0.7734, 0.7678, 0.4316], ["Si", 0.1241, 0.3777, 0.3908], ["Ge", 0.3831, 0.1363, 0.3902], ["Si", 0.128, 0.8805, 0.3906], ["Ge", 0.3813, 0.6359, 0.3863], ["Si", 0.6266, 0.3819, 0.3896], ["Ge", 0.8848, 0.1284, 0.3938], ["Si", 0.6242, 0.8833, 0.3917], ["Ge", 0.8866, 0.6222, 0.3905], ["Si", 0.0062, 0.2498, 0.348], ["Ge", 0.2507, 0.0081, 0.3478], ["Si", 0.0084, 0.7509, 0.3477], ["Ge", 0.2464, 0.5045, 0.3471], ["Si", 0.5082, 0.2543, 0.3467], ["Ge", 0.7512, 0.0068, 0.3488], ["Si", 0.5108, 0.7573, 0.3462], ["Ge", 0.751, 0.5062, 0.3469], ["Si", 0.1223, 0.125, 0.3038], ["Ge", 0.3778, 0.375, 0.3038], ["Si", 0.1223, 0.625, 0.3038], ["Ge", 0.3778, 0.875, 0.3038], ["Si", 0.6223, 0.125, 0.3038], ["Ge", 0.8778, 0.375, 0.3038], ["Si", 0.6223, 0.625, 0.3038], ["Ge", 0.8778, 0.875, 0.3038], ["Si", 0.0027, 0.0, 0.2604], ["Ge", 0.2472, 0.25, 0.2604], ["Si", 0.0027, 0.5, 0.2604], ["Ge", 0.2472, 0.75, 0.2604], ["Si", 0.5027, 0.0, 0.2604], ["Ge", 0.7472, 0.25, 0.2604], ["Si", 0.5027, 0.5, 0.2604], ["Ge", 0.7472, 0.75, 0.2604], ["Si", 0.1223, 0.375, 0.217], ["Ge", 0.3778, 0.125, 0.217], ["Si", 0.1223, 0.875, 0.217], ["Ge", 0.3778, 0.625, 0.217], ["Si", 0.6223, 0.375, 0.217], ["Ge", 0.8778, 0.125, 0.217], ["Si", 0.6223, 0.875, 0.217], ["Ge", 0.8778, 0.625, 0.217], ["Si", 0.0027, 0.25, 0.1736], ["Ge", 0.2472, 0.0, 0.1736], ["Si", 0.0027, 0.75, 0.1736], ["Ge", 0.2472, 0.5, 0.1736], ["Si", 0.5027, 0.25, 0.1736], ["Ge", 0.7472, 0.0, 0.1736], ["Si", 0.5027, 0.75, 0.1736], ["Ge", 0.7472, 0.5, 0.1736], ["Si", 0.1223, 0.125, 0.1302], ["Ge", 0.3778, 0.375, 0.1302], ["Si", 0.1223, 0.625, 0.1302], ["Ge", 0.3778, 0.875, 0.1302], ["Si", 0.6223, 0.125, 0.1302], ["Ge", 0.8778, 0.375, 0.1302], ["Si", 0.6223, 0.625, 0.1302], ["Ge", 0.8778, 0.875, 0.1302], ["Si", 0.0006, 0.0008, 0.0858], ["Ge", 0.2524, 0.2528, 0.0861], ["Si", 0.0058, 0.5034, 0.0837], ["Ge", 0.2409, 0.7575, 0.086], ["Si", 0.5113, 0.9908, 0.0884], ["Ge", 0.7438, 0.2541, 0.0865], ["Si", 0.5015, 0.4974, 0.0864], ["Ge", 0.7597, 0.7441, 0.0843], ["Si", 0.1405, 0.3937, 0.0406], ["Ge", 0.3974, 0.1265, 0.0483], ["Si", 0.0998, 0.8636, 0.0408], ["Ge", 0.3849, 0.6365, 0.0454], ["Si", 0.605, 0.3591, 0.0418], ["Ge", 0.8774, 0.137, 0.0424], ["Si", 0.633, 0.8697, 0.0428], ["Ge", 0.8878, 0.6232, 0.034], ["Si", 0.0347, 0.2474, 0.0046], ["Ge", 0.2366, 0.0127, 0.0144], ["Si", 0.008, 0.6868, 0.9709], ["Ge", 0.2553, 0.5473, 0.9924], ["Si", 0.5087, 0.2174, 0.9881], ["Ge", 0.7259, 0.0226, 0.9978], ["Si", 0.5307, 0.7273, 0.0017], ["Ge", 0.7238, 0.4988, 0.0005], ["O", 0.2879, 0.5091, 0.7448], ["Mg", 0.3604, 0.8707, 0.849], ["Mg", 0.9039, 0.8381, 0.5068], ["Mg", 0.5399, 0.7827, 0.6948], ["O", 0.4502, 0.7276, 0.8697], ["Mg", 0.8705, 0.1403, 0.6539], ["Mg", 0.5451, 0.6543, 0.9163], ["O", 0.7275, 0.7898, 0.7056], ["O", 0.4696, 0.3613, 0.5336], ["Mg", 0.6836, 0.0963, 0.8973], ["O", 0.8913, 0.3831, 0.4523], ["O", 0.8924, 0.8784, 0.4448], ["Mg", 0.1661, 0.4277, 0.7114], ["Mg", 0.4168, 0.5062, 0.5049], ["O", 0.9957, 0.0158, 0.8187], ["O", 0.3892, 0.9059, 0.4489], ["O", 0.0769, 0.2636, 0.8467], ["Mg", 0.1973, 0.3837, 0.8689], ["O", 0.8549, 0.4655, 0.5542], ["Mg", 0.2488, 0.8623, 0.7464], ["O", 0.1806, 0.7282, 0.7777], ["O", 0.5158, 0.9618, 0.705], ["O", 0.9495, 0.0029, 0.6193], ["Mg", 0.5458, 0.776, 0.5962], ["O", 0.5481, 0.4789, 0.8874], ["Mg", 0.4093, 0.3836, 0.7595], ["Mg", 0.1458, 0.9099, 0.9285], ["Mg", 0.0612, 0.8282, 0.8143], ["Mg", 0.3834, 0.2879, 0.6393], ["Mg", 0.6727, 0.3513, 0.9062], ["O", 0.5346, 0.5797, 0.4675], ["O", 0.546, 0.3671, 0.6251], ["O", 0.9945, 0.2854, 0.9572], ["Mg", 0.3653, 0.6613, 0.7447], ["O", 0.3846, 0.4107, 0.4484], ["O", 0.4844, 0.9788, 0.8851], ["Mg", 0.7316, 0.5374, 0.5903], ["O", 0.2553, 0.9871, 0.5449], ["O", 0.543, 0.1113, 0.5596], ["O", 0.5735, 0.2985, 0.9517], ["Mg", 0.6092, 0.0152, 0.6565], ["O", 0.5353, 0.3794, 0.7103], ["Mg", 0.1347, 0.1203, 0.5163], ["O", 0.7921, 0.217, 0.5959], ["Mg", 0.9383, 0.3478, 0.593], ["O", 0.8288, 0.238, 0.7939], ["Mg", 0.7724, 0.1779, 0.7357], ["O", 0.8169, 0.4846, 0.867], ["Mg", 0.3016, 0.654, 0.892], ["Mg", 0.1481, 0.8535, 0.566], ["O", 0.2407, 0.2376, 0.4869], ["Mg", 0.0603, 0.6844, 0.8888], ["Mg", 0.6095, 0.6909, 0.5106], ["O", 0.1551, 0.6663, 0.973], ["O", 0.7413, 0.5745, 0.7884], ["Mg", 0.8787, 0.8759, 0.7187], ["O", 0.7251, 0.2595, 0.4884], ["Mg", 0.6108, 0.8481, 0.8608], ["O", 0.3687, 0.248, 0.9744], ["O", 0.0119, 0.7962, 0.6905], ["O", 0.2861, 0.9902, 0.9586], ["O", 0.7005, 0.7365, 0.9015], ["O", 0.5847, 0.6014, 0.5622], ["O", 0.2703, 0.5105, 0.5387], ["O", 0.8228, 0.2275, 0.8967], ["O", 0.5375, 0.6329, 0.7332], ["O", 0.2017, 0.0578, 0.661], ["O", 0.9222, 0.797, 0.7726], ["O", 0.0888, 0.0706, 0.9128], ["Mg", 0.9108, 0.1894, 0.8429], ["O", 0.256, 0.2934, 0.5929], ["Mg", 0.6578, 0.5116, 0.8369], ["Mg", 0.8333, 0.8749, 0.6011], ["Mg", 0.6435, 0.9682, 0.5493], ["O", 0.1847, 0.0227, 0.7492], ["O", 0.9348, 0.7534, 0.8543], ["Mg", 0.3727, 0.8832, 0.5114], ["Mg", 0.9374, 0.3666, 0.7687], ["O", 0.8219, 0.9497, 0.5435], ["Mg", 0.8348, 0.8929, 0.8178], ["O", 0.6151, 0.617, 0.981], ["O", 0.9945, 0.8102, 0.9415], ["Mg", 0.4561, 0.9504, 0.9452], ["O", 0.1986, 0.8155, 0.8779], ["Mg", 0.8719, 0.3348, 0.5141], ["Mg", 0.1879, 0.5486, 0.8006], ["O", 0.3617, 0.2088, 0.7491], ["O", 0.7617, 0.7334, 0.4854], ["O", 0.6153, 0.1266, 0.7632], ["Mg", 0.0362, 0.6621, 0.6477], ["Mg", 0.2959, 0.3277, 0.5361], ["Mg", 0.8923, 0.0983, 0.567], ["O", 0.7993, 0.0073, 0.9478], ["Mg", 0.9159, 0.4282, 0.6772], ["Mg", 0.6915, 0.7183, 0.761], ["O", 0.7585, 0.9672, 0.8665], ["Mg", 0.8001, 0.6002, 0.9121], ["O", 0.5697, 0.6749, 0.6471], ["Mg", 0.4921, 0.5301, 0.6734], ["O", 0.5736, 0.0794, 0.9729], ["Mg", 0.2328, 0.17, 0.942], ["Mg", 0.0291, 0.671, 0.7405], ["O", 0.769, 0.494, 0.6494], ["Mg", 0.4221, 0.3822, 0.9349], ["O", 0.5638, 0.3946, 0.7994], ["O", 0.0373, 0.7438, 0.5349], ["Mg", 0.5599, 0.2174, 0.5106], ["Mg", 0.0196, 0.0856, 0.7598], ["Mg", 0.7451, 0.6725, 0.6596], ["Mg", 0.6164, 0.213, 0.6035], ["Mg", 0.4772, 0.4794, 0.5852], ["Mg", 0.4197, 0.1386, 0.8712], ["Mg", 0.3137, 0.7296, 0.6399], ["O", 0.135, 0.1396, 0.9952], ["Mg", 0.2158, 0.1702, 0.7129], ["O", 0.8948, 0.0572, 0.7166], ["O", 0.2447, 0.3099, 0.6764], ["O", 0.2747, 0.7421, 0.4869], ["O", 0.3385, 0.7852, 0.6997], ["O", 0.9669, 0.588, 0.9338], ["Mg", 0.1594, 0.6266, 0.5098], ["Mg", 0.3347, 0.0614, 0.7798], ["Mg", 0.2163, 0.4772, 0.5995], ["O", 0.1522, 0.7823, 0.6206], ["O", 0.7665, 0.4563, 0.9483], ["Mg", 0.1456, 0.2183, 0.635], ["Mg", 0.3971, 0.0353, 0.5872], ["Mg", 0.4542, 0.3724, 0.8484], ["O", 0.3354, 0.5343, 0.9427], ["O", 0.664, 0.8496, 0.7997], ["O", 0.0464, 0.0149, 0.4797], ["Mg", 0.9323, 0.1283, 0.9336], ["O", 0.4023, 0.8739, 0.6172], ["O", 0.3956, 0.9018, 0.7871], ["O", 0.3556, 0.5499, 0.6292], ["O", 0.6891, 0.1694, 0.6748], ["O", 0.0143, 0.5243, 0.7846], ["O", 0.3007, 0.3947, 0.8169], ["O", 0.0386, 0.5419, 0.6956], ["O", 0.5294, 0.8369, 0.534], ["O", 0.3268, 0.2836, 0.8947], ["O", 0.9832, 0.2811, 0.6481], ["Mg", 0.363, 0.9702, 0.6685], ["O", 0.998, 0.2241, 0.5427], ["Mg", 0.9105, 0.3916, 0.917], ["O", 0.8496, 0.699, 0.6086], ["O", 0.0507, 0.5193, 0.6056], ["Mg", 0.2021, 0.2593, 0.7986], ["Mg", 0.6546, 0.4645, 0.7498], ["Mg", 0.5635, 0.956, 0.7662], ["O", 0.5451, 0.0793, 0.4708], ["Mg", 0.6522, 0.236, 0.8085], ["O", 0.6637, 0.9136, 0.6108], ["O", 0.8028, 0.3646, 0.7224], ["Mg", 0.5178, 0.18, 0.7144], ["Mg", 0.0804, 0.925, 0.6543], ["O", 0.1705, 0.5599, 0.8657], ["O", 0.4765, 0.7833, 0.9588], ["Mg", 0.9537, 0.6119, 0.5669], ["Mg", 0.8357, 0.8594, 0.9081], ["Mg", 0.6778, 0.3527, 0.6712], ["O", 0.5773, 0.2227, 0.8643], ["O", 0.0611, 0.5446, 0.4711], ["Mg", 0.1238, 0.0879, 0.8549], ["O", 0.4566, 0.1226, 0.6432], ["O", 0.0884, 0.2648, 0.7503], ["Mg", 0.8908, 0.6012, 0.8196], ["O", 0.2839, 0.1063, 0.8337]]}, "structure_after_r2scan": {"lattice_angstrom": [[11.106, 0.0, 0.0], [0.0, 11.106, 0.0], [0.0, 0.0, 31.991]], "sites_fractional": [["Si", 0.9849, 0.9749, 0.4354], ["Ge", 0.2707, 0.2724, 0.4371], ["Si", 0.988, 0.4658, 0.4375], ["Ge", 0.2691, 0.7701, 0.435], ["Si", 0.4913, 0.9774, 0.4329], ["Ge", 0.7621, 0.2699, 0.4322], ["Si", 0.4796, 0.4872, 0.4312], ["Ge", 0.7665, 0.7578, 0.4328], ["Si", 0.121, 0.3679, 0.3918], ["Ge", 0.3853, 0.1271, 0.3933], ["Si", 0.1224, 0.875, 0.3917], ["Ge", 0.3745, 0.6258, 0.3896], ["Si", 0.6201, 0.3792, 0.3899], ["Ge", 0.881, 0.1225, 0.3932], ["Si", 0.6217, 0.8676, 0.3901], ["Ge", 0.886, 0.6137, 0.3936], ["Si", 0.0027, 0.2455, 0.3475], ["Ge", 0.249, 0.0037, 0.3488], ["Si", 0.0037, 0.7464, 0.3483], ["Ge", 0.2423, 0.4985, 0.3477], ["Si", 0.5037, 0.2496, 0.3471], ["Ge", 0.7472, 0.0003, 0.3483], ["Si", 0.5017, 0.747, 0.3462], ["Ge", 0.7486, 0.503, 0.3475], ["Si", 0.1223, 0.125, 0.3038], ["Ge", 0.3778, 0.375, 0.3038], ["Si", 0.1223, 0.625, 0.3038], ["Ge", 0.3778, 0.875, 0.3038], ["Si", 0.6223, 0.125, 0.3038], ["Ge", 0.8778, 0.375, 0.3038], ["Si", 0.6223, 0.625, 0.3038], ["Ge", 0.8778, 0.875, 0.3038], ["Si", 0.0027, 0.0, 0.2604], ["Ge", 0.2472, 0.25, 0.2604], ["Si", 0.0027, 0.5, 0.2604], ["Ge", 0.2472, 0.75, 0.2604], ["Si", 0.5027, 0.0, 0.2604], ["Ge", 0.7472, 0.25, 0.2604], ["Si", 0.5027, 0.5, 0.2604], ["Ge", 0.7472, 0.75, 0.2604], ["Si", 0.1223, 0.375, 0.217], ["Ge", 0.3778, 0.125, 0.217], ["Si", 0.1223, 0.875, 0.217], ["Ge", 0.3778, 0.625, 0.217], ["Si", 0.6223, 0.375, 0.217], ["Ge", 0.8778, 0.125, 0.217], ["Si", 0.6223, 0.875, 0.217], ["Ge", 0.8778, 0.625, 0.217], ["Si", 0.0027, 0.25, 0.1736], ["Ge", 0.2472, 0.0, 0.1736], ["Si", 0.0027, 0.75, 0.1736], ["Ge", 0.2472, 0.5, 0.1736], ["Si", 0.5027, 0.25, 0.1736], ["Ge", 0.7472, 0.0, 0.1736], ["Si", 0.5027, 0.75, 0.1736], ["Ge", 0.7472, 0.5, 0.1736], ["Si", 0.1223, 0.125, 0.1302], ["Ge", 0.3778, 0.375, 0.1302], ["Si", 0.1223, 0.625, 0.1302], ["Ge", 0.3778, 0.875, 0.1302], ["Si", 0.6223, 0.125, 0.1302], ["Ge", 0.8778, 0.375, 0.1302], ["Si", 0.6223, 0.625, 0.1302], ["Ge", 0.8778, 0.875, 0.1302], ["Si", 0.9989, 0.9996, 0.0863], ["Ge", 0.2541, 0.2491, 0.0867], ["Si", 0.0052, 0.501, 0.0841], ["Ge", 0.2384, 0.7568, 0.0869], ["Si", 0.5094, 0.9913, 0.0892], ["Ge", 0.7399, 0.2567, 0.0869], ["Si", 0.5016, 0.4962, 0.0868], ["Ge", 0.7601, 0.7425, 0.0843], ["Si", 0.1371, 0.3838, 0.0418], ["Ge", 0.3899, 0.1165, 0.0474], ["Si", 0.0894, 0.8535, 0.0421], ["Ge", 0.3774, 0.6308, 0.0469], ["Si", 0.598, 0.3552, 0.0413], ["Ge", 0.8694, 0.1325, 0.0437], ["Si", 0.6263, 0.8644, 0.0442], ["Ge", 0.8825, 0.6149, 0.0341], ["Si", 0.0313, 0.2337, 0.007], ["Ge", 0.2288, 0.9975, 0.0165], ["Si", 0.9998, 0.6611, 0.9708], ["Ge", 0.2509, 0.5344, 0.9948], ["Si", 0.4946, 0.2036, 0.9885], ["Ge", 0.7176, 0.0146, 0.9999], ["Si", 0.5211, 0.7221, 0.0031], ["Ge", 0.7156, 0.495, 0.0011], ["O", 0.3034, 0.5155, 0.7394], ["Mg", 0.3521, 0.8461, 0.8531], ["Mg", 0.8953, 0.8421, 0.5073], ["Mg", 0.5456, 0.7764, 0.6904], ["O", 0.4528, 0.7053, 0.8711], ["Mg", 0.8624, 0.123, 0.6643], ["Mg", 0.5501, 0.6353, 0.919], ["O", 0.7261, 0.7539, 0.6999], ["O", 0.4756, 0.3047, 0.5323], ["Mg", 0.6745, 0.0812, 0.8979], ["O", 0.8818, 0.371, 0.4546], ["O", 0.8794, 0.8739, 0.4447], ["Mg", 0.1898, 0.4634, 0.6948], ["Mg", 0.4598, 0.4724, 0.5184], ["O", 0.9877, 0.9612, 0.8173], ["O", 0.3781, 0.8905, 0.4485], ["O", 0.0623, 0.2435, 0.8484], ["Mg", 0.1868, 0.3627, 0.8654], ["O", 0.8412, 0.4567, 0.5505], ["Mg", 0.1671, 0.8308, 0.7316], ["O", 0.159, 0.7057, 0.7757], ["O", 0.5107, 0.9493, 0.7039], ["O", 0.9175, 0.0005, 0.6241], ["Mg", 0.5193, 0.7806, 0.598], ["O", 0.5355, 0.4584, 0.8871], ["Mg", 0.3934, 0.3605, 0.7583], ["Mg", 0.1355, 0.8833, 0.9319], ["Mg", 0.0365, 0.7875, 0.8123], ["Mg", 0.3659, 0.2773, 0.642], ["Mg", 0.6639, 0.3404, 0.909], ["O", 0.534, 0.5579, 0.4713], ["O", 0.5176, 0.361, 0.6218], ["O", 0.9938, 0.2679, 0.9589], ["Mg", 0.3596, 0.7036, 0.7546], ["O", 0.3796, 0.3928, 0.4522], ["O", 0.4683, 0.9591, 0.8859], ["Mg", 0.6982, 0.4487, 0.5849], ["O", 0.2406, 0.9776, 0.5453], ["O", 0.517, 0.077, 0.5593], ["O", 0.5643, 0.289, 0.9543], ["Mg", 0.5898, 0.0201, 0.6502], ["O", 0.5225, 0.3736, 0.7111], ["Mg", 0.1146, 0.1137, 0.5178], ["O", 0.7432, 0.2432, 0.5805], ["Mg", 0.9439, 0.3516, 0.5884], ["O", 0.8097, 0.2275, 0.796], ["Mg", 0.7536, 0.1572, 0.7382], ["O", 0.8111, 0.4455, 0.8647], ["Mg", 0.3066, 0.6282, 0.8932], ["Mg", 0.1363, 0.8383, 0.5606], ["O", 0.2272, 0.2261, 0.4884], ["Mg", 0.0693, 0.6536, 0.8884], ["Mg", 0.6038, 0.6712, 0.5129], ["O", 0.1467, 0.651, 0.9763], ["O", 0.7244, 0.5492, 0.7876], ["Mg", 0.8659, 0.8499, 0.7174], ["O", 0.7094, 0.234, 0.4828], ["Mg", 0.6015, 0.8247, 0.8608], ["O", 0.3575, 0.2246, 0.9694], ["O", 0.0223, 0.7931, 0.6953], ["O", 0.2741, 0.9718, 0.9606], ["O", 0.6997, 0.716, 0.902], ["O", 0.5696, 0.5551, 0.5593], ["O", 0.2924, 0.4969, 0.5445], ["O", 0.8084, 0.2175, 0.9029], ["O", 0.521, 0.6532, 0.7346], ["O", 0.1798, 0.0489, 0.66], ["O", 0.8945, 0.7548, 0.7718], ["O", 0.0754, 0.0442, 0.9143], ["Mg", 0.8857, 0.2505, 0.8487], ["O", 0.2424, 0.2803, 0.5935], ["Mg", 0.6432, 0.4868, 0.8364], ["Mg", 0.8158, 0.8677, 0.6027], ["Mg", 0.6267, 0.946, 0.5449], ["O", 0.1644, 0.9947, 0.7466], ["O", 0.9312, 0.6945, 0.855], ["Mg", 0.3663, 0.8769, 0.5117], ["Mg", 0.9352, 0.3347, 0.7637], ["O", 0.8059, 0.9457, 0.5462], ["Mg", 0.8193, 0.8816, 0.8176], ["O", 0.605, 0.6111, 0.9843], ["O", 0.978, 0.7828, 0.9418], ["Mg", 0.4444, 0.9394, 0.9461], ["O", 0.2006, 0.783, 0.8853], ["Mg", 0.8388, 0.3098, 0.5171], ["Mg", 0.1842, 0.5256, 0.7955], ["O", 0.3455, 0.1751, 0.7497], ["O", 0.7499, 0.7327, 0.4876], ["O", 0.6005, 0.1034, 0.7651], ["Mg", 0.0151, 0.6561, 0.6424], ["Mg", 0.2995, 0.3093, 0.5367], ["Mg", 0.8595, 0.1021, 0.5718], ["O", 0.7914, 0.9937, 0.9505], ["Mg", 0.8987, 0.4113, 0.6745], ["Mg", 0.687, 0.6985, 0.7594], ["O", 0.7462, 0.944, 0.8694], ["Mg", 0.8202, 0.5935, 0.9002], ["O", 0.5334, 0.6515, 0.6434], ["Mg", 0.4492, 0.5364, 0.6926], ["O", 0.567, 0.0674, 0.9742], ["Mg", 0.2164, 0.1444, 0.9423], ["Mg", 0.007, 0.6382, 0.739], ["O", 0.7512, 0.4685, 0.6445], ["Mg", 0.4115, 0.3625, 0.9331], ["O", 0.5504, 0.3691, 0.7994], ["O", 0.0211, 0.7316, 0.5329], ["Mg", 0.5525, 0.1721, 0.5036], ["Mg", 0.004, 0.0532, 0.763], ["Mg", 0.7252, 0.6441, 0.6503], ["Mg", 0.5639, 0.2325, 0.5824], ["Mg", 0.4561, 0.5214, 0.6048], ["Mg", 0.4033, 0.1161, 0.8689], ["Mg", 0.2839, 0.7287, 0.643], ["O", 0.1293, 0.1252, 0.9979], ["Mg", 0.1929, 0.1549, 0.7141], ["O", 0.8747, 0.0322, 0.7214], ["O", 0.2239, 0.2993, 0.6786], ["O", 0.256, 0.7397, 0.4899], ["O", 0.3094, 0.7885, 0.7001], ["O", 0.9721, 0.556, 0.9339], ["Mg", 0.1616, 0.6053, 0.5125], ["Mg", 0.3078, 0.0147, 0.7789], ["Mg", 0.2052, 0.462, 0.5978], ["O", 0.1302, 0.7791, 0.6176], ["O", 0.7539, 0.4586, 0.9478], ["Mg", 0.1281, 0.2078, 0.6349], ["Mg", 0.3674, 0.025, 0.5894], ["Mg", 0.4381, 0.3521, 0.8475], ["O", 0.3268, 0.5145, 0.9453], ["O", 0.6575, 0.8309, 0.7992], ["O", 0.03, 0.0009, 0.4822], ["Mg", 0.9232, 0.1133, 0.9346], ["O", 0.3791, 0.866, 0.6193], ["O", 0.392, 0.8659, 0.7907], ["O", 0.3067, 0.5406, 0.643], ["O", 0.6808, 0.1546, 0.6772], ["O", 0.0072, 0.4934, 0.7806], ["O", 0.2855, 0.3694, 0.8109], ["O", 0.0251, 0.5324, 0.6895], ["O", 0.5141, 0.8082, 0.5369], ["O", 0.3213, 0.2702, 0.8896], ["O", 0.9599, 0.2654, 0.6435], ["Mg", 0.3445, 0.957, 0.6725], ["O", 0.9794, 0.2117, 0.5458], ["Mg", 0.9013, 0.3839, 0.9279], ["O", 0.8568, 0.6988, 0.6126], ["O", 0.0409, 0.5087, 0.599], ["Mg", 0.1935, 0.224, 0.7985], ["Mg", 0.6545, 0.4277, 0.7506], ["Mg", 0.5502, 0.9317, 0.7671], ["O", 0.5513, 0.019, 0.4761], ["Mg", 0.6344, 0.2108, 0.8102], ["O", 0.6457, 0.8931, 0.6132], ["O", 0.7977, 0.3426, 0.7213], ["Mg", 0.4997, 0.1416, 0.7153], ["Mg", 0.0617, 0.9189, 0.6504], ["O", 0.1797, 0.5374, 0.8626], ["O", 0.4705, 0.7735, 0.9593], ["Mg", 0.9275, 0.6048, 0.5637], ["Mg", 0.818, 0.847, 0.9145], ["Mg", 0.6482, 0.3327, 0.6668], ["O", 0.5653, 0.1992, 0.8658], ["O", 0.0639, 0.5174, 0.4752], ["Mg", 0.0925, 0.0614, 0.8546], ["O", 0.4318, 0.1125, 0.6472], ["O", 0.0677, 0.2191, 0.7552], ["Mg", 0.8809, 0.5687, 0.8141], ["O", 0.2605, 0.0753, 0.8332]]}, "definitions": "The barrier for holes is the channel's valence edge less the insulator's, and that for electrons is the insulator's conduction edge less the channel's. By our own rule, the glass's valence edge passes over one filled level for every 20 anions, which in oxides usually puts it 0.2 to 0.7 eV under the highest, and with nitrogen can put it further. Its conduction edge passes over up to as many empty levels that are spread over fewer than ten atoms.", "run_times": ["r²SCAN and HSE06 on the channel's crystal in our DFT code (8 atoms): 40 s on 16 vCPUs (AMD EPYC).", "melt, quench and vibrations of the glass with PET-MAD, 6 runs (132 atoms): 2,167 to 2,276 s each on 4 vCPUs (AMD EPYC).", "r²SCAN relaxation of the glass in our DFT code, 6 runs (132 atoms): 111 to 925 s each on 16 vCPUs (AMD EPYC, Intel Xeon).", "levels of the glass in our DFT code, once with HSE06 and twice with dielectric-dependent PBE0, 6 runs (132 atoms): 323 to 548 s each on 16 vCPUs (AMD EPYC).", "melt and quench of the insulator on the channel with PET-MAD, 10 runs (256 atoms): 712 to 1,393 s each on 16 vCPUs (AMD EPYC, Intel Xeon).", "r²SCAN relaxation of the stack in our DFT code, 10 runs (256 atoms): 163 to 474 s each on 16 vCPUs (AMD EPYC, Intel Xeon)."]}